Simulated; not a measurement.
{"formula": "Ba2Zn2As2O", "space_group": "P6_3/mmc", "property": "vacancy", "of": {"defect": "O vacancy", "charge": 0}, "method": {"name": "r²SCAN supercell, relaxed in a fixed cell", "program": "dft", "known_error": "In 25 pure metals the vacancy's energy was 0.3 eV from the measured one on average and up to 1.1 eV off, and O's in twelve oxides 0.8 eV and up to 1.9; no alloy or metallic compound was checked, and of magnetic compounds only two oxides, whose O vacancies were 0.3 and 0.9 eV too high."}, "notes": ["It is in a supercell of 98 atoms that repeats every 11.6 Å.", "In the compound the chemical potential of O is at most its element's, and wherever it is lower, the vacancy costs less by as much.", "This functional tends to spread electrons that may really be localised, with a distortion and a deep level, and no starting structure was made to localise a single one.", "Only the neutral defect was calculated, though in a crystal with a gap a charged one may cost less.", "The remaining notes are on the crystal's structure and ground state.", "The gap of an oxide of Zn, Cd, In or tetravalent Sn in r²SCAN is often half the real one."], "caution": "Some of these results are doubtful; see the notes after them.", "structure": {"cell": {"a": 4.395, "c": 19.473}, "sites": [["Ba", "2a", 0, 0, 0], ["Ba", "2b", 0, 0, 0.25], ["Zn", "4f", "1/3", "2/3", 0.1437], ["As", "4f", "1/3", "2/3", 0.6113], ["O", "2c", "1/3", "2/3", 0.25]], "relaxed_in": "r²SCAN", "starting_structure": "a calculated one from the Open Quantum Materials Database"}, "values": {"formation_energy_with_its_atom_put_in_its_element_eV": 4.3, "the_same_with_no_atom_moved_eV": 4.63, "element_as": "O₂ molecules", "change_of_net_moment_muB": 0.0}, "ground_state": {"method": "r²SCAN", "program": "dft", "energy_above_hull_meV_per_atom": 0, "magnetic_order": "none"}, "notes_on_the_results": {"notes": ["The energy with no atom moved is rough, since it adds the gain by relaxing as found on the relaxation's coarser k-points.", "Relaxing moves the nearest atoms: 2 Zn by 0.51 Å outwards.", "The crystal's gap in r²SCAN is 0.86 eV, and the vacancy leaves 2.0 electrons in the conduction band or near it. Electrons or holes crowd the band of so small a cell, and an estimate of that, 0.80 eV, has been taken off the energy. Even so, the vacancy's energy can lie 0.5 eV from a lone one's.", "The final run's finer k-points lowered the vacancy's energy by 0.09 eV, which is included. A learned potential (PET-OMat) gave DFT its first guess, and found no other low minimum by pushing the atoms around this vacancy. Also relaxed: the same site from the undistorted crystal, 0.42 eV higher, but 0.37 eV lower without our estimates for crowded bands (its largest move is Zn's 0.06 Å and its highest filled level lies about 0.9 eV above the valence band)."]}, "run_times": {"this_property": ["The learned potential PET-OMat, relaxations of a supercell with a vacancy (97 atoms, 1 defect position): 51 s on 16 vCPUs (AMD EPYC).", "r²SCAN relaxation in a fixed cell, 3 runs (2×2×2 k-mesh): from 33 s (98 atoms, 4 steps) to 54 s (97 atoms, 5 steps) on 16 vCPUs, summing to 2.2 min.", "r²SCAN single point, 7 runs (97 atoms): from 37 s (2×2×2 k-mesh, spin-polarised) to 3.6 min (32 k-points) on 16 vCPUs, summing to 11 min.", "r²SCAN single point, 2 runs (14 atoms): 7 s (56 k-points) and 16 s (224 k-points) on 4 vCPUs (Intel Xeon).", "Together these used 3.7 vCPU-hours.", "Its runs, timed or not, include those on the perfect crystal, but not any shared ones behind its element's energy."]}}